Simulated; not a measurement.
{"film": "RuAl", "face": "RuAl(100)", "precursor": "Ru(dmbd)(CO)3", "co_reactants": ["AlCl3", "H2"], "abbreviations": {"dmbd": "2,3-dimethylbutadiene, C6H10"}, "about": "A calculated cycle of thermal atomic layer deposition (ALD), in growth on one face of the film itself, so it says nothing of nucleation on another material. Its values are calculated, and use a measurement only where they say so. The precursor and the process may never have been tried, and volatility wasn't calculated. * marks an adsorbed species, (g) a gas and (s) a solid. Formulas show which atoms are joined, and no multiple bonds.", "caveat": "In rev-vdW-DF2's tests of this slab with Cl, CO and an adatom, a finer k-mesh than the energies' moved an energy of adsorption by up to 0.02 eV (0.9%), a wider cell (where the site was the same) by 0.02 eV (0.9%), and more held layers by 0.02 eV (1.2%), where the percentages are of those energies' mean size.", "series": ["Thermal ALD on RuAl(100) with AlCl3 and then H2, in which the metal's precursor changes", "Thermal ALD on RuAl(100) from Ru(dmbd)(CO)3, in which the co-reactant changes", "Thermal ALD from Ru(dmbd)(CO)3 and AlCl3 and then H2, in which the film or its face changes"], "conditions": "Ru(dmbd)(CO)3 at 10 Pa for 2 s, then AlCl3 at 100 Pa for 10 s, then H2 at 100 Pa for 10 s, each followed by 5 s in vacuum. Single AlCl3 units are in equilibrium with larger molecules, which are taken to land as such units with no barrier.", "method": {"slab": "The slab was cut from the crystal at rev-vdW-DF2's lattice (a = 2.993 Å), and is 8.8 Å thick, with its lowest 57% of atoms held and Al outermost. In rev-vdW-DF2 it had the lowest surface energy of 8 endings of 5 low-index faces that aren't polar, each in its smallest cell, at chemical potentials midway between those of the film's equilibria with its two neighbouring solids.", "dft": "Plane-wave PAW DFT in our DFT code. Each adsorbed fragment and each step was calculated alone on a slab about 11 to 14 Å wide. Learned potentials proposed poses and paths, and rev-vdW-DF2 gave the structures and the adsorbates' harmonic vibrations. r²SCAN+rVV10, optB88-vdW and RPBE are single points on those. optB88-vdW is close kin to rev-vdW-DF2, so their agreement shows little. RPBE has no dispersion, and can leave a molecule unbound on those structures, which acts as a false barrier to its landing, so its kinetics means little for bulky precursors.", "network": "The steps were listed by rule: the loss of each ligand, the scissions of small fragments, chosen transfers of H and of ligands, and the ways to volatile products. A step outside that list may be faster. A metal complex or silane that any of our cycles doses is taken only in the pose in which it lands, even where a step makes it on the face. Some have a form that is lower by 0.2 to about 2 eV, so such a step can be far too slow. A larger ligand breaks down only by the one or two routes that a rough search with the learned potential PET-MAD found easiest, and takes H in one order. That choice matters: for one Ru precursor, adding other cycles' carbon fragments cut the growth 7 to 600 times, and the precursor's own deposition thousands of times. The co-reactant by itself runs on all this cycle's steps, which depend on the precursor's ligands, so its own deposit, and whether growth counts as self-limited, can differ greatly between cycles on one face.", "rates": "Harmonic transition-state theory, on the adsorbates' own modes less a saddle's lowest, with those under 50 cm⁻¹ raised to that, and ideal gases with their full entropy. There's no tunnelling, and equivalent paths count once. Diffusion and a molecule's landing in its adsorbed state are assumed to have no barrier. An atom joins or leaves a solid, with no barrier, as a bare adatom. On a flat face a lone one usually lies well above the solid, so the last ligand may leave more easily at a real step or island. A metal atom can also do so with one of the face's O, as at a kink, and in a further run with one halogen. Either can give etching, which may or may not be real. Where DFT's layers of a compound film's own elements, or of Al or Zn, gather into islands, atoms also pass straight between those and the solids, which can speed etching as well as growth, though a step's values are a lone adatom's. Other atoms first have to leave theirs.", "simulation": "Our own mean-field rate equations, with 15 sites a nm² and nothing fitted to measurements, ran from the clean face for up to 100 cycles. Residues can go on building up for thousands, so even a growth that isn't marked as still changing may later fall, or stop. By-products never return, one with a metal, Si or B but no C or H leaves no faster than its vapour pressure in that functional allows (where it isn't also a reactant, and the calculated solids and 100 Pa of O2 can make it up; RPBE's is often many powers of ten above the others', and can give false etching), and the face keeps its structure. In a cycle, residues stay on top and block the face, and a solid that their chemical potentials favour is only noted. The precursor was also run by itself, on the steps that all its cycles on this face share, and once more with its metal's carbides, nitrides, oxides and phosphides free to grow and one atomic layer of the film within reach. Any carbon of its own can also become graphite, with no barrier, in a third such run, and in no other. In those three its own O, and its N except on a nitride, are crowded as its other fragments are. No other solid has a surface of its own, so the model can miss the growth of an oxide that ends a real window. The cycles ended sooner only where they repeated exactly, or were very slow to integrate. Any others are marked as still changing if their deposit varied by over 5% plus 0.005 atoms a nm² in the last 30, unless they swing. A swing's mean can depend on the time steps. The metal and each calculated compound of the film's two elements can grow, with no barrier to nucleation or to mixing, though a bare metal atom reaches a compound only through its pure solid, and one atomic layer of the earlier film can react in each cycle, or in the whole of a reactant's run by itself. Many windows rest on that depth. Bare foreign adatoms that are under 1e-20 a site name no solid, unless the face also holds islands of them, or bare carbon chains. A gas whose solids weren't calculated is assumed to have another halide's vapour pressure: RuCl3 takes RuI3's. In rev-vdW-DF2 at 300 °C, 37 pairs of one metal's like chlorides, bromides and iodides, of which at least one was under 100 Pa, differed by a mean 0.8 powers of ten (6% of the free energy of vaporisation), and Mo's and Rh's fluorides by up to 4.", "crowding": "A fragment's binding weakens as in DFT's layers of it, or of one with the same two or more atoms other than H, and steeply beyond the densest, which a small cell can make too sharp for a large ligand. Any other, and NH3, is raised by the layer's spreading pressure times its van der Waals footprint, and if it's volatile by at most its binding. Any attraction in DFT's layers is left out, unless single atoms gather into islands. A gas with a calculated vapour pressure counts as volatile above 1e-4 Pa, a sharp switch that can itself start or stop the growth. Only this cycle's own layers lend their curves, so another cycle on this face may crowd the same fragment differently. A molecule that may lie on top of the layer takes almost no room, so one that evaporates slowly can pile up past a layer. A metal complex's saddle is raised as its reactants are, and any other by the mean of its two sides. There are no hydrogen bonds between unlike species, so NH3 and H2O are hindered too much. In 5678 of our rev-vdW-DF2 calculations of a fragment or a saddle in a layer of another, made after this rule was chosen, the mean rise was 0.52 eV, and 0.80 eV by this rule, whose mean error was 0.50 eV (77% of the rises' mean size). 40% of those layers were of O, CO, Cl or F, and 75% on pure metals. A full layer can jam, since a step's products need their whole size in it, which can give a false lack of growth. Growth can be very sensitive to those sizes: making one residue 7% smaller cut one cycle's a hundredfold, and giving fragments that differ only in H their own sizes, in place of one, moved some onsets by over 200 K, in several functionals alike. The model also assumes that H crowds only H, that bare metal atoms crowd only each other, that a co-reactant's own O, N, halogen, Si, B, Al or Zn species crowd only each other (but for O beside a halide or oxide precursor), and that all the rest crowd each other. In DFT's layers those groups do crowd each other. The assumption stands in for a real layer's defects and for reactions on top of it, so the groups' amounts can add up to more than a real face holds. One further run has a single group. Where a layer was calculated in two cells, and its lone fragment binds more strongly in the wider one than in the narrower, that gain is left out, as is any smaller repulsion."}, "checks_against_measurements": ["This model missed our pass mark against published processes (70% of each outcome right, and temperatures within 50 K, better than guessing their median and 75% in order). So did an earlier version, whose cases guided its changes. It ran at its own doses, on flat faces, and is fitted to no case, but wasn't built blind to any. Growth counted, self-limited or not, at any temperature that the paper tried, unless one foreign solid stayed favoured. The figures are rev-vdW-DF2's. Its new cases are too few for a pass. Of 6 processes that grew the metal, it grew it in 3, but all of those are just old cases with one more dose. In 6 that grew an oxide or a nitride, it grew no metal, but nothing else either. For 7 precursors, its temperatures of decomposition were a mean 219 K from the published ones (42% of the absolute temperature; +162 K with its sign), or 120 K (23%; +40 K) if their carbon can become graphite, against 85 K for guessing their median. Many of the published ones are only upper bounds, and one is disputed. On the old cases, which are no test of the changes, it grew the metal in 19 of the 24 that did (RPBE in 4, and rev-vdW-DF2 in 2 if every adsorbate crowds every other), and wrongly in 3 of the 11 that didn't. It was off by 78 K (16%; +58 K) in 18 lowest reported temperatures of growth, against 47 K for guessing, and by 267 K (50%; +255 K) in 8 of decomposition, or 126 K (24%; +37 K) with graphite, against 86 K. Temperatures outside 50 to 650 °C count as those ends, and without graphite 9 of the 15 precursors didn't decompose below 650 °C. Most of the processes that grew the metal burn the ligands of Ru, Rh or Ir, and none confirms the model's growth from a chloride, or of a silicide or an aluminide.", "Against the tabulated enthalpies of 26 whole reactions of 12 precursors (halides, carbonyls and RuO₄), for each molecule of precursor, the mean absolute error was 1.57 eV (47% of the mean size) in rev-vdW-DF2, 1.59 (47%) in r²SCAN+rVV10, 1.94 (57%) in optB88-vdW and 1.76 (52%) in RPBE. Every one was too far uphill in every method, so the methods' spread doesn't show this error. VASP repeated three of them in all but RPBE, and was a further 0.05 to 0.36 eV uphill (2% to 13% of the error). In rev-vdW-DF2, 93 differences between them of over 0.3 eV (5.1 on average) were 15% off, and 95% had the right sign. So rev-vdW-DF2 missed our pass mark (0.5 eV and 15%). For 3 that burn two precursors' ligands, the mean absolute error was 5.53 eV (8.9% of the mean size) in rev-vdW-DF2, 4.46 (7.1%) in r²SCAN+rVV10, 5.67 (9.1%) in optB88-vdW and 4.88 (7.8%) in RPBE. So rev-vdW-DF2 missed our pass mark (the same).", "Against 15 barriers of small molecules on Ru, Rh, Ir and NiAl, derived from measurements (three are those of functionals that match molecular beams, one of them RPBE), the mean absolute error was 0.41 eV (46% of the mean size) in rev-vdW-DF2, 0.50 (55%) in r²SCAN+rVV10, 0.35 (39%) in optB88-vdW and 0.16 (18%) in RPBE. On average rev-vdW-DF2 put the 7 from the gas 0.56 eV (77%) too low, the 5 splittings on the surface 0.29 eV (31%) too low and the 3 recombinations 0.28 eV (22%) too high. In rev-vdW-DF2, 29 differences between them of over 0.2 eV (0.87 on average) were 58% off, and 86% had the right sign. So rev-vdW-DF2 missed our pass mark (0.2 eV and 25%, with differences under 50% off and 85% right in sign). RPBE met it. Trends between faces are barely tested. No measured case had a halogen, a precursor or a large ligand, or was on Mo or a silicide.", "Against 9 binding energies of H, O and small molecules on Ru, Rh and Ir, derived from measurements, the mean absolute error was 0.33 eV (29% of the mean size) in rev-vdW-DF2, 0.49 (43%) in r²SCAN+rVV10, 0.33 (29%) in optB88-vdW and 0.29 (25%) in RPBE. In rev-vdW-DF2, all of them were too strong. RPBE's error is mostly that of NH₃ and two alkanes, which it binds too weakly or not at all. In rev-vdW-DF2, 7 differences between them of over 0.2 eV (0.61 on average) were 25% off, and 100% had the right sign. So rev-vdW-DF2 missed our pass mark (0.2 eV and 25%, with differences under 50% off and 85% right in sign). Trends between faces are barely tested. No measured case had a halogen, a precursor or a large ligand, or was on Mo or a compound."], "this_network": {"fragments": 81, "steps": {"with a saddle": 107, "with no saddle on their lowest proposed path": 3, "with an estimated top": 2, "dropped, since a fragment of theirs falls apart by itself": 1}, "layers": 15}, "how_steps_are_given": "Each functional's list is the reaction energy and the barrier (electronic, in eV), and log10 of the rate constant per second at 200, 300 and 400 °C. All are for the bare face, and count from reactants that lie apart, so crowding changes them. A rate is the constant times each reactant's coverage, and a landing's is for one site at its dose's pressure. The bonds and the prefactor are rev-vdW-DF2's, and the prefactor goes with the electronic barrier at 300 °C. The lists of fastest steps rank only scissions, chosen transfers and desorption, and not additions or most other reverse steps, which may be faster.", "cycle": {"simulation": "rev-vdW-DF2's at 400 °C", "outcome": "self-limited growth, off the film's composition, with solid C favoured", "its last cycle's balance for each Ru atom, to two figures, without traces but with side reactions, which an endless supply of gas can make huge": "Ru(dmbd)(CO)3(g) + 0.46 AlCl3(g) + 0.67 H2(g) → 0.41 RuAl(s) + 0.59 Ru(s) + 0.063 AlCl(g) + 0.99 dmbd(g) + 3 CO(g) + 1.4 HCl(g)", "route": "One closed route along that cycle's net flows, for one unit of Ru. Others run beside it, so its net reaction needn't be the balance. On balance this route takes up no AlCl3 and H2.", "net": {"reaction": "Ru(dmbd)(CO)3(g) → Ru(s) + dmbd(g) + 3 CO(g)", "electronic energy, and free energy at 200, 300 and 400 °C with each gas at 1 bar, in eV": {"rev-vdW-DF2": [2.86, 0.55, 0.1, -0.33], "r²SCAN+rVV10": [3.08, 0.77, 0.33, -0.11], "optB88-vdW": [2.77, 0.46, 0.02, -0.41], "RPBE": [2.47, 0.16, -0.28, -0.71]}, "agreement": "The functionals disagree on the sign at 300 °C, where they differ by up to 0.61 eV, or 334% of its mean size.", "by_other_methods": {"about": "Enthalpy at 298 K, partly from measurement. The gases and the solid's free atoms are in each method, in Gaussians, with rev-vdW-DF2's vibrations. The atoms condense by their elements' measured enthalpies of sublimation (CRC Handbook, 2000), and a compound forms from its elements in rev-vdW-DF2. It has no spin–orbit coupling, whose lowering of a heavy atom would put deposition further downhill. No rate or simulation uses it. Against the tabulated enthalpies of 12 reductions of gaseous halides and oxides by H₂, the mean absolute error was 0.46 eV (20% of the mean size) in ωB97M-V, 0.55 (23%) in ωB97M(2) and 0.35 (15%) in CCSD(T). So ωB97M-V missed our pass mark (0.5 eV and 15%). On the 26 reactions by which the slabs' methods were checked, the mean absolute error was 0.72 eV (21% of the mean size) in ωB97M-V, 0.85 (25%) in ωB97M(2) and 0.32 (9.4%) in CCSD(T). On the 3 that burn ligands, the mean absolute error was 1.68 eV (2.7% of the mean size) in ωB97M-V, 1.68 (2.7%) in ωB97M(2) and 0.32 (2.1%) in CCSD(T) (on the 1 that gave a value). No scored case had Rh or Ir.", "enthalpy_at_25_°C_eV": {"CCSD(T)": 1.86, "ωB97M-V": 1.36, "ωB97M(2)": 2.33}}}, "doses": [{"dose": "Ru(dmbd)(CO)3", "sum": "Ru(dmbd)(CO)3(g) → Ru(CO)2* + dmbd(g) + CO(g)", "steps": [{"step": "Ru(dmbd)(CO)3(g) → Ru(dmbd)(CO)3*", "rev-vdW-DF2": [-1.4, 0.0, 3.7, 3.7, 3.6], "r²SCAN+rVV10": [-1.39, 0.0, 3.7, 3.7, 3.6], "optB88-vdW": [-1.59, 0.0, 3.7, 3.7, 3.6], "RPBE": [0.14, 0.14, -3.8, -3.5, -3.2]}, {"step": "Ru(dmbd)(CO)3* → Ru(CO)3* + dmbd*", "note": "Its top is the highest of several saddles.", "rev-vdW-DF2": [-2.62, 6.9, 7.9, 8.5], "r²SCAN+rVV10": [-2.54, 0.56, 6.5, 7.5, 8.3], "optB88-vdW": [-2.57, 6.9, 7.8, 8.5], "RPBE": [-2.78, 0.41, 8.1, 8.9, 9.4], "bonds_at_the_saddle": "Ru–C 2.21 Å", "log10_prefactor": 12.5}, {"step": "dmbd* → dmbd(g)", "rev-vdW-DF2": [2.01, 2.01, -3.0, 0.6, 3.2], "r²SCAN+rVV10": [1.93, 1.93, -2.3, 1.3, 3.7], "optB88-vdW": [2.09, 2.09, -3.9, -0.1, 2.6], "RPBE": [0.9, 0.9, 8.8, 10.4, 11.5], "log10_prefactor": 18.3}, {"step": "Ru(CO)3* → Ru(CO)2* + CO*", "rev-vdW-DF2": [0.96, 1.55, -3.7, -0.9, 1.1], "r²SCAN+rVV10": [1.18, 1.76, -6.0, -2.8, -0.6], "optB88-vdW": [0.87, 1.52, -3.4, -0.7, 1.2], "RPBE": [0.83, 1.77, -6.1, -2.9, -0.6], "bonds_at_the_saddle": "Ru–C 3.48 Å", "log10_prefactor": 12.7}, {"step": "CO* → CO(g)", "rev-vdW-DF2": [0.86, 0.86, 6.8, 8.2, 9.2], "r²SCAN+rVV10": [0.86, 0.86, 6.7, 8.2, 9.1], "optB88-vdW": [0.88, 0.88, 6.6, 8.0, 9.0], "RPBE": [0.59, 0.59, 9.6, 10.5, 11.1], "log10_prefactor": 15.7}]}, {"dose": "H2", "sum": "Ru(CO)2* → Ru(s) + 2 CO(g)", "steps": [{"step": "Ru(CO)2* → Ru(CO)* + CO*", "rev-vdW-DF2": [1.45, 2.0, -8.7, -5.1, -2.5], "r²SCAN+rVV10": [1.65, 2.22, -11.1, -7.0, -4.2], "optB88-vdW": [1.36, 1.98, -8.6, -5.0, -2.4], "RPBE": [1.35, 2.21, -11.0, -7.0, -4.1], "bonds_at_the_saddle": "Ru–C 3.40 Å", "log10_prefactor": 12.5}, {"step": "Ru(CO)* → Ru* + CO*", "rev-vdW-DF2": [1.42, 1.91, -8.1, -4.6, -2.2], "r²SCAN+rVV10": [1.49, 1.99, -9.0, -5.4, -2.8], "optB88-vdW": [1.35, 1.91, -8.1, -4.6, -2.2], "RPBE": [1.37, 2.17, -10.9, -7.0, -4.2], "bonds_at_the_saddle": "Ru–C 3.42 Å", "log10_prefactor": 12.2}, {"step": "CO* → CO(g)", "times": "2", "values": "as above"}, {"step": "Ru* → Ru(s)", "reaction_energy_eV": {"rev-vdW-DF2": -1.54, "r²SCAN+rVV10": -1.83, "optB88-vdW": -1.37, "RPBE": -1.11}}]}]}, "competing_reactions": {"fastest_steps_of_each_reactant_and_ligand": {"Ru(dmbd)(CO)3*": [{"step": "Ru(dmbd)(CO)3* → Ru(CO)3* + dmbd*", "values": "as above"}, {"step": "Ru(dmbd)(CO)3* → Ru(dmbd)(CO)3(g)", "rev-vdW-DF2": [1.4, 1.4, 4.1, 6.7, 8.5], "r²SCAN+rVV10": [1.39, 1.39, 4.2, 6.8, 8.5], "optB88-vdW": [1.59, 1.59, 2.1, 5.0, 7.0], "RPBE": [-0.14, 0.0, 13.0, 13.1, 13.1], "log10_prefactor": 19.0}, {"step": "Ru(dmbd)(CO)3* → Ru(CH3C(CH2)C(CH2)CH2)(CO)3* + H*", "note": "Its top is the highest of several saddles.", "rev-vdW-DF2": [-0.94, 0.89, 3.9, 5.4, 6.4], "r²SCAN+rVV10": [-0.75, 0.91, 3.7, 5.2, 6.2], "optB88-vdW": [-0.93, 0.95, 3.4, 4.9, 6.0], "RPBE": [-0.72, 1.11, 1.7, 3.5, 4.8], "bonds_at_the_saddle": "C–H 1.54 Å", "log10_prefactor": 13.2}], "AlCl3*": [{"step": "AlCl3* → AlCl2* + Cl*", "note": "Its lowest proposed path had no saddle. Any further barrier is the height of a pose on that path over the lowest one.", "rev-vdW-DF2": [0.51, 0.57, 7.9, 9.0, 9.8], "r²SCAN+rVV10": [0.65, 0.69, 6.6, 8.0, 8.9], "optB88-vdW": [0.47, 0.54, 8.1, 9.2, 10.0], "RPBE": [0.34, 0.51, 8.5, 9.5, 10.2], "log10_prefactor": 14.0}, {"step": "AlCl3* → AlCl3(g)", "rev-vdW-DF2": [2.54, 2.54, -9.3, -4.8, -1.6], "r²SCAN+rVV10": [2.66, 2.66, -10.5, -5.8, -2.5], "optB88-vdW": [2.57, 2.57, -9.6, -5.0, -1.9], "RPBE": [1.67, 1.67, 0.0, 2.9, 4.9], "log10_prefactor": 17.6}], "H2*": [{"step": "H2* → H2(g)", "rev-vdW-DF2": [0.05, 0.05, 11.7, 11.7, 11.6], "r²SCAN+rVV10": [0.04, 0.04, 11.8, 11.7, 11.6], "optB88-vdW": [0.06, 0.06, 11.6, 11.6, 11.5], "RPBE": [-0.01, 0.0, 12.3, 12.1, 12.0], "log10_prefactor": 12.1}, {"step": "H2* → 2 H*", "rev-vdW-DF2": [-0.34, 0.86, 1.5, 2.9, 3.9], "r²SCAN+rVV10": [-0.15, 0.84, 1.6, 3.0, 4.0], "optB88-vdW": [-0.44, 0.91, 0.9, 2.4, 3.4], "RPBE": [-0.33, 0.98, 0.2, 1.8, 3.0], "bonds_at_the_saddle": "H–H 1.11 Å", "log10_prefactor": 10.4}], "dmbd*": [{"step": "dmbd* → CH3C(CH2)C(CH2)CH2* + H*", "rev-vdW-DF2": [0.31, 1.35, -0.1, 2.1, 3.7], "r²SCAN+rVV10": [1.42, -0.8, 1.5, 3.2], "optB88-vdW": [0.23, 1.42, -0.8, 1.5, 3.2], "RPBE": [0.35, 1.53, -2.0, 0.5, 2.3], "bonds_at_the_saddle": "C–H 1.63 Å", "log10_prefactor": 14.0}, {"step": "dmbd* → dmbd(g)", "values": "as above"}], "CO*": [{"step": "CO* → CO(g)", "values": "as above"}, {"step": "CO* → C* + O*", "rev-vdW-DF2": [-0.47, 0.68, 4.5, 5.7, 6.5], "r²SCAN+rVV10": [-0.29, 0.87, 2.5, 4.0, 5.1], "optB88-vdW": [-0.59, 0.61, 5.3, 6.3, 7.0], "RPBE": [-0.27, 1.0, 1.1, 2.9, 4.1], "bonds_at_the_saddle": "C–O 2.13 Å", "log10_prefactor": 11.7}]}, "the_precursor_alone": {"about": "One dose and purge of the precursor on the clean face at 400 °C, in rev-vdW-DF2's simulation.", "gases_given_off_less_taken_up_per_nm2": {"CO(g)": 3.0, "dmbd(g)": 2.4, "H2(g)": 0.6, "CH2CCH2(g)": 0.079, "C2H2(g)": 0.02, "CH3(g)": 0.012}, "left_on_each_nm2": {"CH2C(CH2)C(CH2)CH2*": 0.45, "Ru(CO)*": 0.059, "CHCC*": 0.057}, "one_of_its_routes": "Ru(dmbd)(CO)3(g) → Ru(CO)2* + dmbd(g) + CO(g)", "steps": [{"step": "Ru(dmbd)(CO)3(g) → Ru(dmbd)(CO)3*", "values": "as above"}, {"step": "Ru(dmbd)(CO)3* → Ru(CO)3* + dmbd*", "values": "as above"}, {"step": "dmbd* → dmbd(g)", "values": "as above"}, {"step": "Ru(CO)3* → Ru(CO)2* + CO*", "values": "as above"}, {"step": "CO* → CO(g)", "values": "as above"}]}, "by_thermodynamics": {"about": "Each reactant's most favourable overall reaction by itself or with the film, whatever its rate, among the calculated solids and this network's gases, by rev-vdW-DF2's free energy at 300 °C.", "Ru(dmbd)(CO)3": {"reaction": "2 RuAl(s) + Ru(dmbd)(CO)3(g) → Al2O3(s) + 3 Ru(s) + 13/2 C(s) + 5/2 CH4(g)", "electronic energy, and free energy at 200, 300 and 400 °C with each gas at 1 bar, in eV": {"rev-vdW-DF2": [-11.06, -11.17, -11.17, -11.16], "r²SCAN+rVV10": [-11.71, -11.82, -11.82, -11.81], "optB88-vdW": [-11.53, -11.64, -11.64, -11.63], "RPBE": [-8.08, -8.19, -8.19, -8.18]}, "agreement": "The functionals agree on the sign at 300 °C, where they differ by up to 3.63 eV, or 34% of its mean size."}, "AlCl3": {"reaction": "AlCl3(g) → 1/2 [AlCl3]2(g)", "electronic energy, and free energy at 200, 300 and 400 °C with each gas at 1 bar, in eV": {"rev-vdW-DF2": [-0.63, -0.22, -0.14, -0.06], "r²SCAN+rVV10": [-0.72, -0.3, -0.23, -0.15], "optB88-vdW": [-0.65, -0.24, -0.16, -0.08], "RPBE": [-0.46, -0.05, 0.03, 0.11]}, "agreement": "The functionals disagree on the sign at 300 °C, where they differ by up to 0.26 eV, or 186% of its mean size."}, "H2": "none"}, "decomposition_in_the_gas": {"method": "Single points in Gaussian bases in our DFT code, on PBE0-D3(BJ) structures, for the single steps that a search with the learned potential OrbMol-v2 found likeliest. Saddles have transition-state theory's rates, and bonds that break without one a ceiling, from rejoining at every collision. The rates are for 10 Pa of the vapour in 100 Pa of N2, and are forward ones alone, so less is lost where the products rejoin. Surfaces, chains and routes of several steps aren't counted, and can be far faster. Against 5 measured rates of silanes' and aluminium alkyls' eliminations at high pressure, the rates were off by a mean factor of 18.1 in ωB97M-V, 19.8 in PBE0-D3(BJ) and 86.0 in r²SCAN-D4. As free-energy barriers, in ωB97M-V, 8 differences between them of over 0.2 eV (0.68 on average) were 29% off, and 100% had the right sign. So ωB97M-V missed our pass mark (tenfold, with differences under 50% off and 85% right in sign). No transition metal's rate was checked, nor the slowing at low pressure. These rates aren't in the simulation.", "Ru(dmbd)(CO)3": {"fastest_at_400_°C": "Ru(dmbd)(CO)3 → Ru(dmbd)(CO)2 + CO", "log10 of a ceiling on the calculated channels' forward rate per second at 200, 300 and 400 °C": {"ωB97M-V": [0.7, 3.8, 5.8], "PBE0-D3(BJ)": [-1.4, 2.1, 4.5], "r²SCAN-D4": [-1.9, 1.7, 4.2], "ωB97M(2)": [-1.0, 2.4, 4.8], "CCSD(T)": [0.2, 3.4, 5.5]}}, "AlCl3": {"fastest_at_400_°C": "AlCl3 → AlCl2 + Cl", "log10 of a ceiling on the calculated channels' forward rate per second at 200, 300 and 400 °C": {"ωB97M-V": [-40.4, -30.4, -24.0], "PBE0-D3(BJ)": [-38.6, -28.8, -22.6], "r²SCAN-D4": [-38.8, -29.1, -22.9], "ωB97M(2)": [-39.3, -29.6, -23.4], "CCSD(T)": [-39.3, -29.6, -23.4]}, "notes_on_the_results": {"doubts": ["The splitting of Al2Cl6 isn't counted as decomposition. In ωB97M-V, 0.134% of the formula units in 10 Pa are single AlCl3 at 100 °C, and 99.8% at 400 °C. The total lacks their reactions with each other, and the oligomers' own channels."]}}, "H2": {"fastest_at_400_°C": "H2 → 2 H", "log10 of a ceiling on the calculated channels' forward rate per second at 200, 300 and 400 °C": {"ωB97M-V": [-39.8, -31.6, -25.8], "PBE0-D3(BJ)": [-38.0, -30.1, -24.5], "r²SCAN-D4": [-39.4, -31.3, -25.6], "ωB97M(2)": [-39.8, -31.6, -25.8], "CCSD(T)": [-40.2, -31.9, -26.1]}}}}, "simulated_growth": {"about": "Simulated every 25 °C. Growth is the metal's atoms a nm² in the last cycle, and counts from 0.15. It's unlimited, as in chemical vapour deposition, if it's over 30 or if a dose of the precursor by itself still deposits over a quarter as much after 200 to 1,900 s of it, on the shared steps, which lack any traps or routes that this cycle's add. That deposit may then still be changing, by tenfold or more. What one reactant deposits otherwise is named at about that share, and etching is a net loss of the metal. Such rates assume an endless supply of gas. Self-limited growth needn't be saturated, since the cycle may clear the residues that stop a reactant by itself. A window is where growth is self-limited, the metal's share of the deposit is within 9 at.% of the film's, the precursor doesn't go on depositing with its residues, and no foreign solid is named. One is named only if it's favoured at the end of every dose (in unlimited growth, of the precursor's), among the elements and the incomplete set of compounds, nearly all binary, that were calculated. The face also has to hold over one atom a nm² of each of its foreign elements, even if only in whole ligands, so a solid may be favoured within a window too. Of several, the one that gains most for each of its atoms is named, though another may be more stable. Wherever growth passed those tests as self-limited, up to five cycles were also run with the precursor's dose 100 times as long, and likewise with that of any co-reactant with Al or Zn. The precursor's part of a deposit is its metal, and that co-reactant's is all the rest. Unless that part was then under 4.5 atoms a nm², or under 7.5 times the usual growth, whole runs followed with the dose 10 and 100 times as long, and one that swings gives its mean. A rise from one length to the next is steep if each usual dose's length adds over 0.15 atoms a nm², and over a quarter of the usual growth. Growth doesn't count as self-limited where that part passes 45 atoms a nm² (80 for the precursor on a metal, with a co-reactant of Si or B, or with one of Al or Zn where the precursor alone deposits under 0.15) with or after a steep rise, even if it then levels off. Where the hundredfold dose gave under 45, but over 13.5 and over 22.5 times the usual growth, a dose 1,000 times as long was run too, which counts only if its own rise is steep. All those runs start from the clean face, which a longer dose can poison sooner, so a rise can be missed. The amounts are given up to 400 °C, and not for the further runs. All four functionals put every checked deposition from a halide, a carbonyl or RuO4 too far uphill, by about half of its enthalpy's mean size, so a lack of growth, or etching, may be false even where they agree.", "doubt": "Any metal from the precursor by itself grows at this compound face's rates, though it would soon cover the face, so such growth may be false. The precursor's carbon has no sink in the model's main runs, so any that stays shuts the face, and limits the growth by assumption. A lack of deposition by the precursor alone, or a window's upper end, is therefore no sign that it's stable. In the other limit, if its carbon can also become graphite with no barrier, which may be too easy, the precursor alone first goes on depositing at 425 °C in rev-vdW-DF2. Only bare C atoms and chains become graphite, so any other fragments can jam the face, and delay that by over 100 K.", "rev-vdW-DF2": {"outcomes": {"50 to 225 °C": "no growth of RuAl, with solid C favoured", "250 to 275 °C": "no growth of RuAl, with solid Al2O3 favoured", "300 to 375 °C": "no growth of RuAl, with solid C favoured", "400 to 425 °C": "self-limited growth, off the film's composition, with solid C favoured", "450 to 650 °C": "unlimited growth, off the film's composition, with solid C favoured"}, "°C": [100, 150, 200, 250, 300, 350, 400], "Ru in a cycle": [0, 0, 0, 0, 0, 0.018, 0.28], "Al in a cycle": [0, 0, 0, -0.0087, -0.0081, 0.017, 0.12], "Ru from the precursor alone, with no sink for its carbon": [0, 0, 0, 0, 0, 0, 0.056], "Ru from the precursor alone, if its residues can form solids, and its carbon graphite, with no barrier": [0, 0, 0, 0, 0, 0, 0.056], "where_the_film_loses_almost_only_Al,_which_can't_last": "250 to 300 °C", "C left in broken ligands by its first dose": [0.0071], "at_375_°C_where_the_cycles_give_no_growth": {"left_on_each_nm2": {"Cl*": 6.6, "Ru(CO)2*": 2.7, "Ru(CO)*": 1.2}, "most_limiting_step": "Ru(CO)2* → Ru(CO)* + CO*, in the dose and purge of AlCl3. Its barrier on the bare face is 2.00 eV. Made ten times faster both ways, it raises the growth a few cycles later from 0.082 to 0.23, the most of 13 tried that pile up no residue. Over the last 20 of 200 more cycles the mean growth is 0.25 with that haste, and 0.082 without."}}, "r²SCAN+rVV10": {"outcomes": {"50 to 275 °C": "no growth of RuAl, with solid C favoured", "300 °C": "no growth of RuAl, with solid Al2O3 favoured", "325 °C": "no growth of RuAl, with solid C favoured", "350 to 425 °C": "no growth of RuAl, with solid Al2O3 favoured", "450 °C": "no growth of RuAl, with solid C favoured", "475 to 500 °C": "self-limited growth, with solid C favoured", "525 °C": "unlimited growth, with solid C favoured", "550 to 650 °C": "unlimited growth, off the film's composition, with solid C favoured"}, "°C": [100, 150, 200, 250, 300, 350, 400], "Ru in a cycle": [0, 0, 0, 0, 0, 0, 0.0089], "Al in a cycle": [0, 0, 0, 0, 0, 0.0073, 0.023], "Ru from the precursor alone, with no sink for its carbon": [0, 0, 0, 0, 0, 0, 0], "Ru from the precursor alone, if its residues can form solids, and its carbon graphite, with no barrier": [0, 0, 0, 0, 0, 0, 0], "C left in broken ligands by its first dose": [0.0068, 0.019], "at_400_°C_where_the_cycles_give_no_growth": {"left_on_each_nm2": {"Ru(CO)2*": 3.6, "Cl*": 3.5}, "most_limiting_step": "Ru(CO)2* → Ru(CO)* + CO*, in the dose and purge of AlCl3. Its barrier on the bare face is 2.22 eV. Made ten times faster both ways, it raises the growth a few cycles later from 0.0089 to 0.036, the most of 13 tried that pile up no residue. Over the last 20 of 200 more cycles the mean growth is 0.067 with that haste, and 0.0089 without."}}, "optB88-vdW": {"outcomes": {"50 to 225 °C": "no growth of RuAl, with solid C favoured", "250 to 275 °C": "no growth of RuAl, with solid Al2O3 favoured", "300 to 375 °C": "no growth of RuAl, with solid C favoured", "400 to 425 °C": "self-limited growth, off the film's composition, with solid C favoured", "450 to 650 °C": "unlimited growth, off the film's composition, with solid C favoured"}, "°C": [100, 150, 200, 250, 300, 350, 400], "Ru in a cycle": [0, 0, 0, 0, 0, 0.022, 0.34], "Al in a cycle": [0, 0, 0, -0.0068, 0, 0, 0.008], "Ru from the precursor alone, with no sink for its carbon": [0, 0, 0, 0, 0, 0, 0.067], "Ru from the precursor alone, if its residues can form solids, and its carbon graphite, with no barrier": [0, 0, 0, 0, 0, 0, 0.067], "still_changing_in_the_last_cycle": "275 °C", "where_the_film_loses_almost_only_Al,_which_can't_last": "250 °C", "C left in broken ligands by its first dose": [0, 0, 0.015], "at_375_°C_where_the_cycles_give_no_growth": {"left_on_each_nm2": {"Cl*": 6.7, "Ru(CO)2*": 2.5}, "most_limiting_step": "Ru(CO)2* → Ru(CO)* + CO*, in the dose and purge of AlCl3. Its barrier on the bare face is 1.98 eV. Made ten times faster both ways, it raises the growth a few cycles later from 0.1 to 0.25, the most of 12 tried that pile up no residue. Over the last 20 of 200 more cycles the mean growth is 0.27 with that haste, and 0.1 without."}}, "RPBE": {"outcomes": {"50 to 650 °C": "no growth of RuAl"}, "°C": [100, 150, 200, 250, 300, 350, 400], "Ru in a cycle": [0, 0, 0, 0, 0, 0, 0], "Al in a cycle": [0, 0, 0, 0, 0, 0, -0.044], "Ru from the precursor alone, with no sink for its carbon": [0, 0, 0, 0, 0, 0, 0], "Ru from the precursor alone, if its residues can form solids, and its carbon graphite, with no barrier": [0, 0, 0, 0, 0, 0, 0], "still_changing_in_the_last_cycle": "425 °C", "where_the_film_loses_almost_only_Al,_which_can't_last": "375 to 400 °C", "C left in broken ligands by its first dose": [0, 0, 0, 0, 0, 0, 0], "at_400_°C_where_the_cycles_give_no_growth": {"most_limiting_step": "None was confirmed. Making H2* → 2 H* ten times faster both ways raises the growth a few cycles later from -8.4e-06 to 0.00026, the most of 12 tried that pile up no residue, but that gain fades. Over the last 20 of 200 more cycles the mean growth is 5.9e-07 with that haste, and -6.7e-07 without. No other step was followed so long."}}, "rev-vdW-DF2, if every adsorbate crowds every other": {"50 to 350 °C": "no growth of RuAl, with solid C favoured", "375 to 450 °C": "no growth of RuAl", "475 °C": "unlimited growth, off the film's composition", "500 to 525 °C": "no growth of RuAl", "550 to 650 °C": "unlimited growth, off the film's composition, with solid C favoured"}, "rev-vdW-DF2, if a metal atom can join or leave the film with one halogen, as at a kink": {"50 to 225 °C": "no growth of RuAl, with solid C favoured", "250 to 275 °C": "no growth of RuAl, with solid Al2O3 favoured", "300 to 375 °C": "no growth of RuAl, with solid C favoured", "400 to 425 °C": "self-limited growth, off the film's composition, with solid C favoured", "450 to 650 °C": "unlimited growth, off the film's composition, with solid C favoured"}}, "one_simulated_cycle": {"about": "Cycle 100 of rev-vdW-DF2's simulation at 400 °C, on each nm². Only the largest amounts are given.", "doses": [{"dose": "Ru(dmbd)(CO)3", "gases_given_off_less_taken_up": {"CO(g)": 0.4, "Ru(dmbd)(CO)3(g)": -0.28, "dmbd(g)": 0.28, "AlCl3(g)": 0.021, "HCl(g)": 0.011}, "left_after_its_purge": {"Cl*": 5.9, "Ru(CO)2*": 2.8, "Ru(CO)*": 1.2}, "change_in_solids": {"Ru(s)": 0.076, "RuAl(s)": -0.022}}, {"dose": "AlCl3", "gases_given_off_less_taken_up": {"AlCl3(g)": -0.3, "CO(g)": 0.23, "AlCl(g)": 0.018}, "left_after_its_purge": {"Cl*": 6.7, "Ru(CO)2*": 2.6, "Ru(CO)*": 1.2}, "change_in_solids": {"RuAl(s)": 0.28, "Ru(s)": -0.17}}, {"dose": "H2", "gases_given_off_less_taken_up": {"HCl(g)": 0.38, "CO(g)": 0.23, "H2(g)": -0.19, "AlCl3(g)": 0.15}, "left_after_its_purge": {"Cl*": 5.9, "Ru(CO)2*": 2.5, "Ru(CO)*": 1.2}, "change_in_solids": {"Ru(s)": 0.26, "RuAl(s)": -0.15}}]}, "simulated_window_up_to_400_°C": {"rev-vdW-DF2": "none", "r²SCAN+rVV10": "none", "optB88-vdW": "none", "RPBE": "none", "agreement": "No functional has one.", "rev-vdW-DF2, if every adsorbate crowds every other": "none", "rev-vdW-DF2, if a metal atom can join or leave the film with one halogen, as at a kink": "none", "self-limited growth, without the window's other conditions": {"rev-vdW-DF2": "400 °C", "r²SCAN+rVV10": "none", "optB88-vdW": "400 °C", "RPBE": "none"}}}